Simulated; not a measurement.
{"formula": "Na5InO4", "space_group": "Pbca", "property": "band gap", "method": {"name": "HSE06, without phonons or spin–orbit coupling, but for the values that name the coupling", "program": "dft", "known_error": "In our tests on 31 oxides and halides of Zn, Cd, Ga, In, Ge, Sn or Sb, HSE06's gap was nearly always narrower than the measured one, by 0.55 eV on average."}, "values": {"band_gap_eV": 3.25, "gap_type": "direct", "valence_top_at": "Γ", "conduction_bottom_at": "Γ", "least_direct_gap_eV": 3.25, "band_gap_with_spin_orbit_eV": 3.25}, "structure": {"cell": {"a": 10.526, "b": 10.728, "c": 10.664}, "sites": [["Na", "8c", 0.0952, 0.1472, 0.1249], ["Na", "8c", 0.1032, 0.6616, 0.881], ["Na", "8c", 0.1323, 0.6184, 0.1502], ["Na", "8c", 0.1425, 0.103, 0.3871], ["Na", "8c", 0.1668, 0.6176, 0.6068], ["In", "8c", 0.1153, 0.1215, 0.8527], ["O", "8c", 0.0005, 0.2438, 0.9569], ["O", "8c", 0.0104, 0.5118, 0.7475], ["O", "8c", 0.2322, 0.2432, 0.753], ["O", "8c", 0.2376, 0.0439, 0.9856]], "relaxed_in": "r²SCAN", "starting_structure": "a calculated one from the Materials Project"}, "ground_state": {"method": "r²SCAN", "program": "dft", "energy_above_hull_meV_per_atom": 0, "band_gap_eV": 2.29, "magnetic_order": "none"}, "notes_on_the_results": {"notes": ["Spin–orbit coupling doesn't change the gap in r²SCAN on this structure, and so is taken not to change HSE06's."]}, "run_times": {"this_property": ["HSE06 single point with band energies (80 atoms, 4 k-points, bands at 4 k-points): 89 s on 32 vCPUs (Intel Xeon).", "r²SCAN+SOC single point with band energies (80 atoms, 3×3×3 k-mesh, with a search for the band edges over many further k-points): 2.0 min on 16 vCPUs (Intel Xeon).", "Together these used 79 vCPU-minutes.", "Of these, the runs added for a study of the band edges with spin–orbit coupling (methods run: r²SCAN+SOC) used 32 vCPU-minutes.", "A calculation may also rest on runs that weren't added for it."]}}